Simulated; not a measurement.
{"formula": "Sc5ZrNi4", "space_group": "P4/mmm", "property": "plasma frequency and Fermi velocity", "method": {"name": "r²SCAN", "program": "The DFT code and BoltzTraP2 26.3.1", "known_error": "In our tests on 28 metals, its plasma frequencies missed the measured ones by 13% in the median and were mostly too high, most of all in the magnets Fe and FeSn, at 1.7 and 2.6 times the measured."}, "notes": ["BoltzTraP2 interpolated the bands from 7567 irreducible k-points. The sums over the Fermi surface are at 300 K, without spin–orbit coupling. The plasma frequency is Drude's, unscreened. All electrons are taken to have one mean free path λ, which isn't calculated. Correlations that make electrons heavier are left out.", "These are the figures of the magnetic order that is given, and can change much with that order."], "caution": "The crystal's structure or ground state is in some doubt; see the notes after the results.", "values": {"plasma_frequency_eV": 4.5, "rms_fermi_velocity_1e5_m_per_s": 4.34, "resistivity_times_mean_free_path_1e-16_ohm_m2": 11.3, "lowest_plasma_frequency_eV": 3.11, "highest_plasma_frequency_eV": 5.05, "resistivity_times_mean_free_path_along_best_axis_1e-16_ohm_m2": 9.23, "resistivity_times_mean_free_path_along_worst_axis_1e-16_ohm_m2": 20.1}, "structure": {"cell": {"a": 3.158, "c": 17.252}, "sites": [["Sc", "1a", 0, 0, 0], ["Sc", "2g", 0, 0, 0.1826], ["Sc", "2g", 0, 0, 0.3634], ["Zr", "1d", 0.5, 0.5, 0.5], ["Ni", "2h", 0.5, 0.5, 0.0914], ["Ni", "2h", 0.5, 0.5, 0.2727]], "relaxed_in": "r²SCAN", "starting_structure": "a calculated one from the Alexandria database"}, "ground_state": {"method": "r²SCAN", "program": "dft", "energy_above_hull_meV_per_atom": 38, "magnetic_order": "antiferromagnetic", "kind_of_order_is_decided_in_this_method": false}, "notes_on_the_results": {"notes": ["The plasma frequency is 5.05 eV in the ab plane and 3.11 along c, with a root mean square of 4.50. On their own k-mesh, these sums have 0.71 states per eV and atom at the Fermi level.", "The resistivity times λ is 9.23 × 10⁻¹⁶ Ω m² in the ab plane and 20.1 along c, with a harmonic mean of 11.3.", "The remaining notes are on the crystal's structure and ground state.", "The magnetic order is undecided, since the lowest states are too close to rank with confidence. Only some starts reach its moments, and DFT often gives such a metal moments that the real one lacks, so this one's may not be real."]}, "run_times": {"this_property": ["r²SCAN single point with band energies, 46 runs (20 atoms, 256 k-points, spin-polarised): from 45 s (bands at 35 k-points) to 3.4 min (bands at 320 k-points) on 16 vCPUs, summing to 1.8 h.", "BoltzTraP2, band interpolation and Boltzmann transport, 6 runs (20 atoms, 26 bands): from 5 s (35 irreducible k-points) to 87 s (2,658 irreducible k-points) on 4 vCPUs (AMD EPYC), summing to 2.3 min.", "BoltzTraP2, band interpolation and Boltzmann transport (20 atoms, 26 bands, 7,567 irreducible k-points): 6.5 min on 32 vCPUs (AMD EPYC).", "Together these used 32 vCPU-hours."]}}